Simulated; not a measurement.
{"formula": "Cu2IrS4", "space_group": "Imma", "property": "Bader charges", "method": {"name": "r²SCAN, with Bader's analysis of the density", "program": "our DFT code", "known_error": "In our tests on over 100 crystals, our DFT code's and VASP's mean charges of an element differed by 0.01 e in the median, and by about 0.3 e at most, in perchlorates, where our DFT code's match a calculation with all the electrons."}, "notes": ["Sites are numbered by element in the order of the structure's list, and are given only where an element's atoms differ by 0.05 e or more.", "A Bader charge is not an oxidation state: in a salt it's usually smaller, and in an alloy it also counts how the atoms share the space.", "Our own script averages the atoms' charges, and gives any maximum of the density on a bond between two like atoms of a non-metal or metalloid to those atoms.", "Electrons between the atoms, as in an electride, count as an atom's unless the density has a maximum there.", "The values leave out spin–orbit coupling."], "structure": {"cell": {"a": 6.824, "b": 7.014, "c": 9.863}, "sites": [["Cu", "4c", 0.25, 0.25, 0.25], ["Cu", "4e", 0, 0.25, 0.6387], ["Ir", "4a", 0, 0, 0], ["S", "8h", 0, 0.0245, 0.2391], ["S", "8i", 0.2295, 0.25, 0.9964]], "relaxed_in": "r²SCAN", "starting_structure": "a calculated one from the Alexandria database"}, "values": {"mean_charges_e": {"Cu": 0.69, "Ir": 0.7, "S": -0.52}, "charges_of_unlike_sites_e": {"Cu1": 0.75, "Cu2": 0.62}, "mean_basin_volumes_Å3": {"Cu": 11.9, "Ir": 14.9, "S": 19.8}}, "ground_state": {"method": "r²SCAN", "program": "our DFT code", "energy_above_hull_meV_per_atom": 92, "magnetic_order": "none"}, "run_times": {"this_property": ["Our DFT code, r²SCAN single point with Bader charges (14 atoms, 384 k-points): 13 s on 16 vCPUs (AMD EPYC)."]}}